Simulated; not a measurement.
{"formula": "BaSnO3", "space_group": "Pm-3m", "property": "the electronic and static permittivities, Born charges and optical vibrations at Γ", "method": {"name": "the dielectric response, starting from the crystal as relaxed in HSEsol", "program": "our DFT code", "run_in": "HSEsol", "as_run": ["Our DFT code calculated the response to a field and the vibrations at Γ by perturbation theory in HSEsol, for the relaxed crystal."], "by_quantity": ["birefringence: HSEsol, of the electrons alone, at long wavelengths; in size", "refractive index: HSEsol, of the electrons alone, at long wavelengths"], "in_general": "Perturbation theory gives the electronic permittivity and, except in most magnets, the Born charges. Where it can't take the ground state's functional, another stands in. Harmonic vibrations give the ions' part. Against measurements, r²SCAN's electronic permittivity was typically 5% off (HSE06's 2%), at worst 31% high or 66% low, and the top frequency 3%. Across 120 crystals, r²SCAN's static permittivity was typically 4% off below 20, and 21% above. Our DFT code gives the electrons' response and force constants. A repeat uses VASP. Our own scripts take slopes where runs give only forces or Berry phases, impose symmetry and sum rules, find the modes, and apply Gonze and Lee's formulas."}, "notes": ["Our DFT code calculated the response to a field and the vibrations at Γ by perturbation theory in HSEsol, for the relaxed crystal."], "structure": {"cell": {"a": 4.087}, "sites": [["Ba", "1a", 0, 0, 0], ["Sn", "1b", 0.5, 0.5, 0.5], ["O", "3c", 0, 0.5, 0.5]], "relaxed_in": "HSEsol", "starting_structure": "a measured one from the Crystallography Open Database"}, "values": {"electronic_permittivity": 4.09, "static_permittivity": 18.4, "refractive_index": 2.023, "birefringence": 0, "lowest_optical_vibration_at_Γ_in_cm⁻¹": 132, "highest_vibration_at_Γ_without_the_longitudinal_shift_in_cm⁻¹": 648, "highest_vibration_at_Γ_with_the_longitudinal_shift_in_cm⁻¹": 744}, "notes_on_the_results": {"notes": ["Electronic permittivity ε∞, with the ions held: 4.09. Well below the gap and above the vibrations, the mean gives a refractive index of 2.023.", "Born charges in e, as means over directions: Ba +2.76, Sn +4.44, O −2.40 (principal values −3.28, −1.96 and −1.96).", "Static permittivity, with the ions free and the cell held: 18.4. Of the 14.3 that the ions add to the mean, 8.01 comes from the vibration at 253 cm⁻¹ (kinetic energy 73% O and 27% Sn) and 5.42 from that at 132 cm⁻¹ (55% Ba, 29% Sn and 16% O). The polar vibrations' mean frequency, weighted by what each adds and taken over inverse squares, is 181 cm⁻¹.", "Optical vibrations at Γ, without the longitudinal shift, in cm⁻¹: 132* (×3), 232 (×3), 253* (×3), 648* (×3). Those marked * are infrared-active. The lowest one's kinetic energy is 55% Ba, 29% Sn and 16% O, and the highest one's 95% O. With the field that a long polar wave brings, the highest frequency in any direction is 744 cm⁻¹."]}, "run_times": {"this_calculation": ["Our DFT code, HSEsol DFPT Γ-point phonons with their ground state (5 atoms, 256 k-points): 5.0 min on 16 vCPUs (Intel Xeon).", "Our DFT code, HSEsol single point (5 atoms, 54 k-points): 5 s on 16 vCPUs (Intel Xeon).", "Our DFT code, HSEsol DFPT permittivity and Born charges with their ground state (5 atoms, 54 k-points, 96-point k-mesh for the field's response in a reduced basis, 3×3×3 k-mesh for the exact exchange in that response): 85 s on 16 vCPUs (Intel Xeon).", "Together these used 1.7 vCPU-hours."]}}